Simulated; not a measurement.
{"formula": "ZrCrP", "space_group": "P4/nmm", "property": "magnetocrystalline anisotropy and orbital moments", "method": {"name": "r²SCAN with spin–orbit coupling, in the projected form, by second variation, summed by tetrahedra", "program": "dft", "known_error": "On 20 ferromagnetic metals in our tests, given their measured structures and orders, it had the measured easy direction for 16 and the anisotropy constant within a factor of two for 10, but another order can reverse its sign. r²SCAN has no unique form for spins that can tilt. On 60 random magnets with small cells, in the DFT code but with smearing, older PAW data and coarser k-meshes, the spin–orbit part in its multicollinear form, which we trust less, differed from the projected form's by a median of 21%, and had the other sign for 6. In the projected form, second variation came within 10% of self-consistent runs for 56 of the 58 of those that had both."}, "notes": ["These values belong to the calculated collinear order, which may well not be the real one, and another order would have others.", "In the calculated order, spins are opposed in all of the Cr–Cr pairs at 2.59 Å and in none at 3.67 Å. The real crystal's pattern can be another.", "The anisotropy is for 0 K, and includes the dipolar energy. We haven't tested the orbital moments against measurements.", "The remaining notes are on the crystal's structure and ground state.", "r²SCAN puts the magnetic metals Cr, Fe and Co too low in energy beside many of their compounds, so one that has been made can seem unstable, most of all where that element is among its competing phases.", "r²SCAN can give a metal moments that are too large, or that the real one lacks, and can choose the wrong order.", "r²SCAN's large moments on Cr made several metals' volumes over 5% too large in our tests."], "caution": "The crystal's structure or ground state is in some doubt; see the notes after the results.", "structure": {"origin_choice": 2, "cell": {"a": 3.669, "c": 6.879}, "sites": [["Zr", "2c", 0.25, 0.25, 0.3503], ["Cr", "2a", 0.75, 0.25, 0], ["P", "2c", 0.25, 0.25, 0.7556]], "relaxed_in": "r²SCAN", "starting_structure": "a calculated one from the Alexandria database"}, "values": {"anisotropy_constant_MJ_per_m3": 0.31, "anisotropy_energy_meV_per_magnetic_atom": 0.091, "easy_axis": "c", "direction_is_clear_of_the_k_point_error": true, "orbital_moments_μB": {"spins along c": {"Cr": -0.006}, "spins along a": {"Cr": -0.005}}}, "ground_state": {"method": "r²SCAN", "program": "dft", "energy_above_hull_meV_per_atom": 33, "magnetic_order": "antiferromagnetic"}, "notes_on_the_results": {"notes": ["Spin–orbit coupling is added to the collinear state by second variation. In r²SCAN the spin moments within atomic spheres are Cr ±2.58 μB.", "The easy axis is c. Spins at right angles to it, along a, cost 0.091 meV per magnetic atom more, so K = 0.315 MJ/m³, to within about 0.047 from the k-points and how they are summed.", "In meV per magnetic atom, the energy along a less that along c is made of +0.055 from spin–orbit coupling in second variation with smearing, −0.011 from removing the smearing and +0.047 from the dipolar fields between the atoms (without a sample's shape). Half the change in each element's spin–orbit energy is Zr +0.129, Cr −0.068, P −0.002. That splits what two elements cause together equally between them, and would add up to the first part if second order were exact.", "Orbital moments are means over a site's atoms, projected on orthogonalised (Löwdin) atomic orbitals, in second variation, and positive where parallel to the atom's spin.", "The dipolar part is summed over the spin density of the run without spin–orbit coupling. It leaves out each atom's field on itself, taking an atom to be all the points that lie nearest to it. With touching spheres as the atoms, it would be +0.048 meV per magnetic atom, in place of +0.047.", "In its projected form, r²SCAN sees the spin density only along the direction that is being tested, so a tilt of the spins away from that direction has no exchange field.", "The finest k-mesh has 3,456 points. The directions' energies are summed on it by tetrahedra, which have no smearing but converge more slowly with the k-mesh. The density, the spin and orbital moments and the elements' shares have a Gaussian smearing of 0.1 eV. The PAW data and the cutoff, of 528 eV, are the defaults of the DFT code.", "The remaining notes are on the crystal's structure and ground state.", "The crystal's relaxation began in space group C2/m with 6 atoms in the primitive cell, and ended within 0.03 Å of the higher symmetry of space group P4/nmm.", "Another structure of this formula, one from the Materials Project in space group Pnma, lies 12 meV per atom below the crystal."]}, "run_times": {"this_property": ["r²SCAN single point (6 atoms, 432 k-points, spin-polarised): 33 s on 4 vCPUs (Intel Xeon).", "NumPy and SciPy, dipolar sum over the spin density: 4 s on 4 vCPUs (Intel Xeon).", "r²SCAN single point with force-theorem magnetic anisotropy, continued from the converged state (6 atoms, 432 k-points, 3,456-point k-mesh for the non-self-consistent bands, spin-polarised): 3.7 min on 4 vCPUs (Intel Xeon).", "Together these used 17 vCPU-minutes."]}}